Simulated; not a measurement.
{"formula": "LiAlGe", "space_group": "F-43m", "property": "point defect", "of": {"defect": "interstitial Li"}, "method": {"name": "r²SCAN supercell at one k-point, searched from several starting structures in PBEsol, corrected for its size, and set against HSE06's band edges", "program": "VASP 6.6.1, with our DFT code for the band edges and the permittivity, and pydefect 0.10.1 for the correction"}, "notes": ["Charges from +1 to −1 were calculated, in a supercell of 48 atoms whose images lie 10.3 Å apart. There, at one mean-value k-point, away from Γ, VASP relaxed four defect structures with PBEsol, and then, with r²SCAN, the best at each charge that the defect held. A relaxation stops, often at its first step in the second functional, once it is predicted to gain under 4 meV more in the first or 8 meV in the second, and that gain is counted. One that runs out of steps may have up to 50 meV left. The size correction (after Kumagai and Oba) uses a static permittivity of 16.9.", "Only its likeliest places were calculated, so a lower one may have been missed. Only the nearest neighbours are listed, so longer bonds may be left out."], "caution": "The crystal's structure or ground state is in some doubt; see the notes after the results.", "structure": {"cell": {"a": 5.968}, "sites": [["Li", "4a", 0, 0, 0], ["Al", "4b", 0.5, 0.5, 0.5], ["Ge", "4c", 0.25, 0.25, 0.25]], "relaxed_in": "r²SCAN", "starting_structure": "a measured one from the Crystallography Open Database"}, "values": {"host_band_gap_eV": 0.42, "stable_charges": [1, 0], "transition_levels": [{"charges": "+1/0", "above_valence_band_eV": 0.4, "below_conduction_band_eV": 0.01, "kind": "shallow donor"}], "formation_energy_with_fermi_level_at_valence_band_top_eV": {"+1": 0.15, "0": 0.55}, "formation_energy_with_fermi_level_in_mid_gap_eV": 0.36, "growth_for_these_energies": {"favours_the_defect": "most", "chemical_potentials_from_elements_at_0_K_eV": {"Li": -0.33}, "in_equilibrium_with": ["solid Li₅AlGe₂ from our own calculations", "solid LiAl from the Materials Project"]}, "opposite_growth": {"chemical_potentials_from_elements_at_0_K_eV": {"Li": -1.08}, "in_equilibrium_with": ["elemental Al", "elemental Ge"], "adds_to_formation_energy_eV": 0.75}}, "ground_state": {"method": "r²SCAN", "program": "our DFT code", "energy_above_hull_meV_per_atom": 0, "magnetic_order": "none"}, "notes_on_the_results": {"notes": ["Aligned by the mean electrostatic potential, HSE06's valence-band top lies 0.14 eV below r²SCAN's, and its conduction-band bottom level with r²SCAN's, whose gap is 0.28 eV with the supercell's settings. Unless it is said below, a deep level stays put while those edges move, so its depth changes by that edge's shift.", "The level (+1/0) is shallow: no deeper state of its electron was found by a search that began in PBEsol, and a hydrogen-like model with a calculated band mass of 0.26 free-electron masses binds it by roughly 0.013 eV.", "At a charge of +1, it has 4 Li at 2.67 Å, 4 Al at 2.67 Å and 6 Ge at 2.96 Å.", "From its element at 0 K, whatever else that would form, it costs 0.33 eV less.", "The remaining notes are on the crystal's structure and ground state.", "Learned potentials relaxed some other structures of this formula and put them higher, and DFT didn't calculate them, so one may still be lower.", "In r²SCAN, a gap as narrow as this crystal's is often half the real one, or less."], "on_the_method": {"known_error": "This sort of defect wasn't checked systematically, but donors' levels deeper than 0.1 eV were 0.4 eV from measured ones on average, and anion vacancies' 0.6 eV; formation energies were 0.5 eV off for Schottky and Frenkel pairs, nearly all in halides, and a like calculation of neutral oxygen vacancies was 0.8 eV off."}}, "run_times": {"this_property": ["Our DFT code, r²SCAN single point (3 atoms, 6×6×6 k-mesh): 4 s on 4 vCPUs (AMD EPYC).", "Our DFT code, HSE06 single point with band energies (3 atoms, 7×7×7 k-mesh, bands at 2 k-points): 19 s on 16 vCPUs (AMD EPYC).", "Our DFT code, r²SCAN single point with band energies (3 atoms, 7×7×7 k-mesh, bands at 4 k-points): 5 s on 4 vCPUs (AMD EPYC).", "Our DFT code, r²SCAN DFPT Γ-point phonons, permittivity and Born charges with their ground state (3 atoms, 7×7×7 k-mesh, 10×10×10 k-mesh for the density and further k-points of its own for the field's response): 20 s on 4 vCPUs (AMD EPYC).", "pydefect, finite-size charge corrections, 4 runs: 2 s each on 4 vCPUs (AMD EPYC), summing to 8 s.", "Its runs, timed or not, include those on the perfect crystal, and any on an element, but not those behind its hull of competing phases."]}}